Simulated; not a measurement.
{"material": "amorphous Ca₂Nb₂O₇ on Si", "family": "amorphous insulators on silicon, germanium and other cubic channels", "design": {"channel": "Si", "host": "Ca", "guest": "Nb", "share": 0.5, "nitrogen": 0}, "what": "one cell of amorphous Ca₂Nb₂O₇", "formula": "Ca18Nb18O63", "method": "Quenched from the melt with the learned potential PET-MAD, which also gave the vibrations, and relaxed with its cell in r²SCAN (our DFT code). The gap with vibrations is from one snapshot, so its difference from the gap at rest is noisy. A gap is at Γ. It passes over one filled level for every 20 anions, and up to as many empty ones that are spread over fewer than ten atoms. The number of empty levels that are passed over is 0 in r²SCAN, 0 in HSE06, and in dielectric-dependent PBE0 0 at rest and 2 in the snapshot. So those four gaps may not all end on the same level. With no empty level passed over in each, and the same filled ones, the gaps would be 3.76, 4.83, 5.88 and 5.74 eV. Our DFT code is version 0.2.0, and VASP is version 6.6.1, in our patched build r10. PET-MAD gives forces in two ways, as the gradient of its energy and by a quicker direct prediction, which needn't agree with it. This cell was quenched with the gradient, and the glasses in the method's own check against measurements with the direct forces. The optical permittivity is from r²SCAN in VASP.", "check_against_measurements": {"summary": "This method failed its check, against internal photoemission from one group on 12 channels and photoemission from seven groups on silicon. Between channels, a change in the insulator's conduction edge over the channel's valence edge was 0.68 eV off (root mean square), where 0.5 was allowed and predicting no change gives 0.70. A change of insulator was 0.69 eV off for electrons, against 0.64, and 0.87 for holes, against 0.92. Without silica, both were about twice as far off as predicting no change. Against internal photoemission, the conduction edges of insulators other than silica lay 0.5 eV too low on silicon, on average, and 0.5 eV too high on germanium. Barriers for holes were 0.7 eV too high on average, and Al₂O₃'s and HfO₂'s on silicon 0.9 to 2.3 eV too high. Nine of the alloy channels weren't compared, SiGe among them. The channel's gap, which the barrier for electrons subtracts, is unchecked, as are the density, the permittivity and the bonds.", "properties": {}}, "caveats": ["By our own rule, a cell is partly crystallised if its cations' strongest Bragg peak is over half a perfect crystal's. Glassy ones have 0.15 to 0.4 of it, and some lie between.", "The hybrid's gaps of these glasses can miss those of real films by about 2 eV either way. Silica's is 9.9 eV against a measured 8.9 (Afanas'ev and Stesmans, 2000)."], "quench_ps": 14.1, "partly_crystallised": false, "density_g_cm3": 3.839, "optical_permittivity_zz": 3.565, "gap_ev": {"r2scan": 3.764, "hse06": 4.831, "dielectric_dependent_pbe0": 5.879, "dielectric_dependent_pbe0_with_vibrations": 5.999}, "cations": {"Ca": {"anions_around": 6.389, "median_bond_angstrom": 2.369}, "Nb": {"anions_around": 5.5, "median_bond_angstrom": 1.921}}, "largest_force_left_ev_angstrom": 0.068, "structure_from_learned_potential": {"lattice_angstrom": [[11.402, 0.0, 0.0], [0.0, 11.402, 0.0], [0.0, 0.0, 11.402]], "sites_fractional": [["Ca", 0.0935, 0.2472, 0.5356], ["Ca", 0.8419, 0.8052, 0.9301], ["Ca", 0.3801, 0.57, 0.0237], ["Nb", 0.551, 0.8108, 0.9951], ["Nb", 0.0383, 0.4812, 0.3613], ["O", 0.6916, 0.1746, 0.485], ["O", 0.4811, 0.5697, 0.4514], ["Ca", 0.746, 0.0717, 0.1611], ["O", 0.4325, 0.3058, 0.3336], ["O", 0.3528, 0.0226, 0.6664], ["O", 0.1771, 0.4164, 0.4187], ["O", 0.4477, 0.9026, 0.9082], ["O", 0.5477, 0.4722, 0.7244], ["Ca", 0.4981, 0.962, 0.2445], ["O", 0.0299, 0.9908, 0.2933], ["O", 0.215, 0.731, 0.9775], ["O", 0.3578, 0.3628, 0.0622], ["O", 0.0873, 0.639, 0.4137], ["Nb", 0.6283, 0.3442, 0.6743], ["O", 0.2726, 0.2903, 0.6516], ["Nb", 0.5349, 0.1922, 0.4051], ["O", 0.3025, 0.9903, 0.2235], ["Ca", 0.421, 0.8907, 0.5304], ["O", 0.4028, 0.2142, 0.8405], ["Nb", 0.2032, 0.4061, 0.758], ["O", 0.8809, 0.5722, 0.3677], ["Nb", 0.806, 0.2682, 0.4133], ["Nb", 0.7958, 0.2549, 0.8986], ["O", 0.6689, 0.8765, 0.8488], ["O", 0.5369, 0.7746, 0.6449], ["O", 0.9529, 0.3581, 0.4403], ["O", 0.7578, 0.9669, 0.3461], ["O", 0.7551, 0.3974, 0.5791], ["O", 0.7062, 0.3621, 0.331], ["O", 0.0664, 0.4553, 0.2063], ["Nb", 0.3282, 0.2189, 0.9904], ["Nb", 0.9198, 0.718, 0.4646], ["O", 0.6946, 0.204, 0.016], ["O", 0.8654, 0.1674, 0.2991], ["O", 0.761, 0.4155, 0.8303], ["Nb", 0.4683, 0.6488, 0.3086], ["O", 0.5198, 0.2963, 0.5577], ["O", 0.1088, 0.9593, 0.0924], ["O", 0.2112, 0.7377, 0.7219], ["Ca", 0.053, 0.1396, 0.9364], ["Ca", 0.5554, 0.3153, 0.1474], ["Nb", 0.9877, 0.8627, 0.1572], ["O", 0.2416, 0.0724, 0.9042], ["Ca", 0.7971, 0.6491, 0.1885], ["O", 0.2658, 0.7732, 0.4978], ["O", 0.6225, 0.616, 0.2677], ["Ca", 0.9924, 0.4798, 0.0204], ["O", 0.1874, 0.1934, 0.1103], ["O", 0.7711, 0.9099, 0.6429], ["O", 0.2693, 0.5384, 0.6119], ["O", 0.0155, 0.8573, 0.841], ["O", 0.921, 0.1231, 0.5178], ["Nb", 0.1719, 0.078, 0.2324], ["Nb", 0.898, 0.0051, 0.4028], ["Nb", 0.6795, 0.5531, 0.9355], ["O", 0.9575, 0.8819, 0.505], ["O", 0.6152, 0.9412, 0.0796], ["O", 0.875, 0.1243, 0.838], ["O", 0.4413, 0.1336, 0.0623], ["O", 0.779, 0.69, 0.5393], ["Ca", 0.8883, 0.5271, 0.7053], ["Nb", 0.6862, 0.7936, 0.7061], ["Ca", 0.261, 0.3652, 0.2379], ["O", 0.5721, 0.4647, 0.0131], ["O", 0.4439, 0.7638, 0.1111], ["O", 0.5949, 0.1495, 0.2586], ["O", 0.529, 0.6586, 0.8983], ["O", 0.7605, 0.6616, 0.7916], ["O", 0.6574, 0.217, 0.7761], ["O", 0.9152, 0.7908, 0.2989], ["O", 0.1786, 0.2984, 0.88], ["O", 0.2797, 0.523, 0.8439], ["O", 0.3564, 0.5558, 0.2281], ["Ca", 0.3703, 0.4107, 0.4989], ["Ca", 0.4221, 0.6297, 0.7332], ["Ca", 0.6825, 0.5357, 0.4425], ["Nb", 0.1784, 0.667, 0.5675], ["O", 0.0594, 0.4166, 0.6869], ["O", 0.9312, 0.2972, 0.9799], ["O", 0.4575, 0.0576, 0.4296], ["O", 0.9759, 0.723, 0.076], ["O", 0.0181, 0.5932, 0.8587], ["O", 0.8695, 0.9373, 0.0837], ["Ca", 0.9427, 1.0, 0.6882], ["Ca", 0.2922, 0.9062, 0.0271], ["O", 0.114, 0.1148, 0.6996], ["Ca", 0.5618, 0.0713, 0.8974], ["O", 0.0046, 0.6744, 0.6083], ["Nb", 0.1124, 0.7258, 0.8553], ["Nb", 0.2724, 0.1295, 0.7437], ["O", 0.8043, 0.5187, 0.0381], ["O", 0.6991, 0.7086, 0.0253], ["O", 0.4644, 0.8048, 0.3547], ["O", 0.1803, 0.1759, 0.3579]]}, "structure_after_r2scan": {"lattice_angstrom": [[11.644, -0.009, -0.112], [-0.009, 11.055, 0.066], [-0.112, 0.066, 11.433]], "sites_fractional": [["Ca", 0.0979, 0.2472, 0.5318], ["Ca", 0.8319, 0.8246, 0.931], ["Ca", 0.3783, 0.5708, 0.0178], ["Nb", 0.5509, 0.8102, 0.9939], ["Nb", 0.0392, 0.487, 0.3574], ["O", 0.6941, 0.1791, 0.4964], ["O", 0.4791, 0.5725, 0.4479], ["Ca", 0.7467, 0.0765, 0.1616], ["O", 0.4372, 0.3131, 0.3318], ["O", 0.356, 0.0158, 0.6737], ["O", 0.1774, 0.4222, 0.4141], ["O", 0.444, 0.9054, 0.914], ["O", 0.5825, 0.4792, 0.7481], ["Ca", 0.4993, 0.9709, 0.2411], ["O", 0.0293, 0.9989, 0.2916], ["O", 0.2127, 0.7262, 0.9796], ["O", 0.3528, 0.3625, 0.0611], ["O", 0.0839, 0.6485, 0.4119], ["Nb", 0.6433, 0.3447, 0.676], ["O", 0.273, 0.2868, 0.6524], ["Nb", 0.5461, 0.2042, 0.4053], ["O", 0.3039, 0.9839, 0.234], ["Ca", 0.421, 0.8942, 0.5268], ["O", 0.3956, 0.2125, 0.8441], ["Nb", 0.2051, 0.4039, 0.757], ["O", 0.8796, 0.5749, 0.3638], ["Nb", 0.8092, 0.2728, 0.4238], ["Nb", 0.8014, 0.2423, 0.9018], ["O", 0.6583, 0.8812, 0.8448], ["O", 0.5397, 0.7721, 0.6375], ["O", 0.9574, 0.3619, 0.4388], ["O", 0.7575, 0.9674, 0.3468], ["O", 0.7672, 0.3988, 0.5804], ["O", 0.7017, 0.3625, 0.3416], ["O", 0.0637, 0.4604, 0.2029], ["Nb", 0.3208, 0.2148, 0.9905], ["Nb", 0.9146, 0.7185, 0.465], ["O", 0.6892, 0.1981, 0.009], ["O", 0.8602, 0.174, 0.3024], ["O", 0.7797, 0.4017, 0.8273], ["Nb", 0.4678, 0.6518, 0.3021], ["O", 0.5295, 0.32, 0.5581], ["O", 0.116, 0.9485, 0.0997], ["O", 0.1898, 0.7399, 0.7239], ["Ca", 0.0467, 0.1053, 0.9548], ["Ca", 0.5453, 0.3139, 0.1417], ["Nb", 0.9859, 0.8639, 0.1576], ["O", 0.2363, 0.0634, 0.9061], ["Ca", 0.7917, 0.6426, 0.1831], ["O", 0.2572, 0.7866, 0.505], ["O", 0.6197, 0.6184, 0.2648], ["Ca", 0.9813, 0.467, 0.0205], ["O", 0.1885, 0.1886, 0.1135], ["O", 0.7729, 0.9133, 0.6458], ["O", 0.2726, 0.5436, 0.6096], ["O", 0.0091, 0.864, 0.8502], ["O", 0.9193, 0.1279, 0.5164], ["Nb", 0.1763, 0.0747, 0.2404], ["Nb", 0.8972, 0.0088, 0.397], ["Nb", 0.6751, 0.5481, 0.926], ["O", 0.9566, 0.8853, 0.5049], ["O", 0.6217, 0.9382, 0.0807], ["O", 0.8769, 0.1107, 0.8378], ["O", 0.4331, 0.127, 0.0661], ["O", 0.7764, 0.6934, 0.5375], ["Ca", 0.894, 0.5251, 0.7059], ["Nb", 0.685, 0.7959, 0.704], ["Ca", 0.2594, 0.369, 0.2358], ["O", 0.5697, 0.4601, 0.005], ["O", 0.4489, 0.7594, 0.1118], ["O", 0.5981, 0.1539, 0.2591], ["O", 0.526, 0.6606, 0.8938], ["O", 0.7624, 0.6641, 0.7901], ["O", 0.6603, 0.2082, 0.7705], ["O", 0.9114, 0.8001, 0.2971], ["O", 0.1748, 0.2933, 0.8783], ["O", 0.2912, 0.5192, 0.838], ["O", 0.355, 0.5577, 0.224], ["Ca", 0.3659, 0.4117, 0.494], ["Ca", 0.4335, 0.6197, 0.7254], ["Ca", 0.6762, 0.5396, 0.4437], ["Nb", 0.1742, 0.6712, 0.5681], ["O", 0.0663, 0.4205, 0.6797], ["O", 0.9292, 0.2718, 0.9976], ["O", 0.4676, 0.0681, 0.4342], ["O", 0.9625, 0.7238, 0.074], ["O", 0.0216, 0.5845, 0.8622], ["O", 0.8823, 0.959, 0.0785], ["Ca", 0.9455, 0.9992, 0.6835], ["Ca", 0.2962, 0.8997, 0.0373], ["O", 0.1188, 0.1034, 0.6863], ["Ca", 0.5554, 0.0762, 0.8937], ["O", 0.9999, 0.6687, 0.6044], ["Nb", 0.1046, 0.7273, 0.862], ["Nb", 0.2682, 0.1203, 0.7453], ["O", 0.7965, 0.5076, 0.0322], ["O", 0.6979, 0.7056, 0.0171], ["O", 0.4594, 0.8102, 0.3517], ["O", 0.1899, 0.1782, 0.362]]}, "run_times": ["r²SCAN and HSE06 on the channel's crystal in our DFT code (8 atoms): 26 s on 16 vCPUs (Intel Xeon).", "melt and quench of the insulator on the channel with PET-MAD, 10 runs (214 atoms): 561 to 1,472 s each on 16 vCPUs (AMD EPYC, Intel Xeon).", "r²SCAN relaxation of the stack in our DFT code, 10 runs (214 atoms): 113 to 290 s each on 16 vCPUs (AMD EPYC, Intel Xeon).", "melt, quench and vibrations of the glass with PET-MAD, on its energy's gradient, 6 runs (99 atoms): 2,931 to 3,126 s each on 4 vCPUs (AMD EPYC).", "r²SCAN relaxation of the glass in our DFT code, 6 runs (99 atoms): 154 to 1,970 s each on 16 vCPUs (AMD EPYC, Intel Xeon).", "levels of the glass in our DFT code, once with HSE06 and twice with dielectric-dependent PBE0, 6 runs (99 atoms): 512 to 617 s each on 16 vCPUs (Intel Xeon)."]}